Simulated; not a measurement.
{"molecule": "Co(CO)(NO)(OH2)", "what": "The cross section and rate for the ionisation of aqua(carbonyl)(nitrosyl)cobalt by electrons, with its polarisability, in the gas", "formula": "CH2CoNO3", "ligands": {"CO": "carbonyl", "NO": "nitrosyl", "OH2": "aqua"}, "about": "Each species is calculated as one molecule in vacuum, in its lowest form found. Molecules are chosen to fill series, and some have never been made.", "series": ["The ions of Co(CO)(NO)L (L neutral), in the gas"], "method": {"structure": "The lowest form found of the neutral, a singlet, from starts that the learned potential OrbMol-v2 proposed. It was relaxed in ωB97X-D3(BJ), in PySCF.", "cross_section": "The binary-encounter-Bethe (BEB) model of Kim and Rudd (Phys. Rev. A 50, 3954), a formula with no fitted constant, on the binding and kinetic energies of Hartree–Fock orbitals from PySCF 2.15.1. Those are in def2-TZVP. The level with the largest share (85%) of the orbital that ωB97X-D3(BJ)'s ion lacks is moved to ωB97M-V's vertical ionisation energy, as is any that lies above that, and the others keep Hartree–Fock's energies, which are often too deep. The rates depend strongly on those levels, so they're rougher than the peak. It's the total over all the ions that a collision gives, but leaves out excitation followed by autoionisation. Orbitals of like energies are listed together. Atoms beyond Ne have that basis uncontracted, and SBKJC core potentials, after Huo and Kim (Chem. Phys. Lett. 319, 576). Ionisation from those cores is left out.", "on_G₀W₀'s_levels": "The same sum, on ωB97X-D3(BJ)'s orbitals in that basis, with their binding energies from PySCF's G₀W₀ (density-fitted, by analytic continuation), and with no level moved. Each estimates a band of the photoelectron spectrum, without spin–orbit coupling, though beyond about 20 eV a real band often breaks up into satellites. Levels that DFT puts deeper than 40 eV only keep DFT's energies, and are marked so. A level's make-up is Löwdin's, in the free atoms' orbitals. Each spin has levels of its own, which only roughly stand for the ion's multiplets.", "dipole_and_polarisability": "ωB97M-V without its VV10 term, in PySCF, with all electrons in x2c-TZVPPall and diffuse functions. The polarisability is the electronic part alone, from the dipole in small static fields."}, "checks_against_measurements": ["On 1 measured peak cross section of a transition metal's compound, BEB on Hartree–Fock's levels is off by 0.30 Å² (2.0%), but that is too few to judge. BEB on G₀W₀'s levels is off by 9.7%.", "The rates, and the cross sections away from the peak, aren't checked.", "On 23 measured first photoelectron bands of transition metals' compounds (mostly closed shells), G₀W₀ is off by a mean of 0.25 eV (2.6%) and at most 0.7 eV, which passes the limit of 5% that was set beforehand. Their deeper levels aren't checked.", "On 16 measured polarisabilities (of hydrides, halides, three metallocenes and OsO4), ωB97M-V is off by a mean of 0.31 Å³ (3.6%), which passes the limit of 6% that was set beforehand, as do its trends. It had no case like this one, so this counts as unchecked."], "doubts": ["Some of these results are doubtful; see the notes after them."], "vertical_ionisation_energy_eV": {"ωB97M-V": 6.92, "PBE0-D3(BJ)": 6.99, "r²SCAN-D4": 7.11, "B2GP-PLYP-D3(BJ)": 7.31, "CCSD(T)": 6.99}, "Hartree–Fock_orbitals_[binding_eV,kinetic_eV,electrons]": [[8.5, 118.4, 1], [8.8, 92.7, 1], [9.1, 72.2, 1], [10.7, 142.1, 1], [11.8, 182.1, 1, "moved to the ionisation energy"], [12.2, 81.7, 1], [12.4, 61.3, 1], [12.9, 137.4, 1], [13.9, 147.1, 1], [14.8, 177.2, 2], [16.1, 154.1, 1], [16.6, 62.3, 2], [16.9, 68.0, 1], [17.3, 118.6, 1], [17.4, 58.0, 2], [17.4, 106.3, 1], [17.9, 57.7, 4], [18.7, 105.5, 1], [19.2, 58.6, 1], [19.6, 80.8, 1], [21.7, 75.5, 2], [22.0, 67.5, 1], [22.2, 50.6, 2], [25.8, 73.4, 1], [37.9, 72.2, 1], [39.4, 71.8, 2], [40.6, 77.2, 3], [75.6, 113.2, 3], [83.4, 115.5, 2], [84.6, 115.9, 1], [119.4, 59.9, 1], [126.3, 60.7, 1], [309.2, 436.2, 2], [423.8, 602.0, 2], [561.1, 794.4, 6]], "BEB_cross_section_Å²": {"8 eV": 0.041, "10 eV": 0.267, "12 eV": 0.62, "15 eV": 1.29, "20 eV": 2.71, "30 eV": 5.76, "50 eV": 9.0, "70 eV": 10.3, "100 eV": 10.8, "200 eV": 9.81, "500 eV": 6.5, "1000 eV": 4.15}, "its_peak": {"eV": 106, "Å²": 10.8}, "BEB_rate_coefficient_for_Maxwellian_electrons_m³_per_s": {"kT = 2 eV": {"value": 3.4e-16, "with_the_methods'_highest_and_lowest_ionisation_energies": [3.1e-16, 3.4e-16]}, "kT = 3 eV": {"value": 2.1e-15, "with_the_methods'_highest_and_lowest_ionisation_energies": [2e-15, 2.1e-15]}, "kT = 5 eV": {"value": 1.1e-14, "with_the_methods'_highest_and_lowest_ionisation_energies": [1.1e-14, 1.1e-14]}, "kT = 10 eV": {"value": 6e-14, "with_the_methods'_highest_and_lowest_ionisation_energies": [5.9e-14, 6e-14]}}, "on_G₀W₀'s_levels": {"G₀W₀_levels_[binding_eV,kinetic_eV,electrons,make-up]": [[7.3, 95.4, 1, "34% N 2p, 31% O 2p"], [7.6, 90.0, 1, "36% N 2p, 33% O 2p"], [7.7, 161.1, 2, "74% Co 3d"], [7.9, 156.5, 1, "73% Co 3d"], [8.6, 172.9, 2, "73% Co 3d"], [9.0, 193.9, 2, "87% Co 3d"], [9.7, 199.6, 1, "87% Co 3d"], [13.7, 58.4, 2, "51% O 2p, 40% N 2p"], [14.9, 63.3, 3, "72% O 2p"], [14.9, 76.6, 1, "35% O 2p"], [15.4, 56.5, 6, "61% O 2p"], [15.5, 73.6, 1, "40% O 2p"], [16.2, 70.8, 1, "48% O 2p, 21% N 2p"], [17.4, 60.9, 2, "78% O 2p"], [18.6, 69.4, 2, "48% O 2p, 22% C 2s"], [20.0, 68.7, 1, "28% O 2p, 28% N 2s"], [20.9, 53.2, 2, "64% O 2p, 24% H 1s"], [21.6, 75.1, 1, "41% N 2s, 22% O 2s"], [33.5, 74.7, 1, "48% O 2s, 26% N 2s"], [34.5, 75.7, 5, "62% O 2s"], [66.5, 113.5, 3, "99% Co 3p", "DFT's"], [69.2, 114.7, 3, "99% Co 3p", "DFT's"], [104.6, 59.8, 1, "98% Co 3s", "DFT's"], [107.2, 60.3, 1, "98% Co 3s", "DFT's"], [282.4, 435.4, 2, "99% C 1s", "DFT's"], [393.9, 601.5, 2, "100% N 1s", "DFT's"], [524.7, 793.8, 6, "100% O 1s", "DFT's"]], "BEB_cross_section_Å²": {"8 eV": 0.0823, "10 eV": 0.654, "12 eV": 1.31, "15 eV": 2.22, "20 eV": 4.48, "30 eV": 8.24, "50 eV": 12.0, "70 eV": 13.3, "100 eV": 13.8, "200 eV": 12.2, "500 eV": 7.98, "1000 eV": 5.08}, "its_peak": {"eV": 98, "Å²": 13.8}, "BEB_rate_coefficient_for_Maxwellian_electrons_m³_per_s": {"kT = 2 eV": 7e-16, "kT = 3 eV": 3.9e-15, "kT = 5 eV": 1.9e-14, "kT = 10 eV": 8.9e-14}, "agreement": "Its first level, at 7.29 eV, is 5% above ωB97M-V's vertical ionisation energy. Its peak is 27% above that on Hartree–Fock's levels, and its rate at kT = 3 eV is 87% above theirs."}, "in_ωB97M-V": {"dipole_moment_D": 6.63, "mean_polarisability_Å³": 10.4}, "atoms_in_ωB97X-D3(BJ)_Å": "Co 0.000 0.000 0.000; C -1.449 0.758 -0.728; O -2.388 1.317 -1.059; N 0.523 0.315 1.603; O 0.765 0.651 2.711; O 0.989 -1.088 -1.479; H 0.864 -0.878 -2.409; H 1.917 -1.304 -1.346", "notes_on_the_results": {"doubts": ["In ωB97M-V, Co(CO)(NO)(OH2) is a mixture of spins (⟨S²⟩ is 1.37, against 0.00 for a pure singlet), and no energy is corrected for that.", "In ωB97M-V, Co(CO)(NO)(OH2)⁺ at the neutral's structure is a mixture of spins (⟨S²⟩ is 1.49, against 0.75 for a pure doublet), and no energy is corrected for that."]}, "run_times": ["ωB97X-D3(BJ) relaxations of a neutral species, with its vibrations, and its single points in four functionals and with spin–orbit coupling, and its ions at that structure, its Hartree–Fock orbitals and its dipole in small fields, in PySCF (8 atoms): 2,242 s on 4 vCPUs (AMD EPYC).", "ωB97X-D3(BJ) single points of a neutral and its cation, with the neutral's Hartree–Fock orbitals and G0W0 levels, in PySCF (8 atoms): 387 s on 4 vCPUs (AMD EPYC)."]}